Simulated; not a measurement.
{"formula": "Y3AsSe2", "space_group": "P-3m1", "property": "electric field gradients and quadrupole couplings", "method": {"name": "r²SCAN", "program": "dft", "known_error": "In our tests on 74 crystals, 83 quadrupole couplings of various elements lay typically 10% from the measured ones, and within 25% four times in five, though small ones can be far off."}, "notes": ["The gradients are for atoms at rest. Vzz is the tensor's principal value of largest size. A coupling is the size of eQVzz/h, for the isotope's tabulated quadrupole moment Q (Stone, IAEA, INDC(NDS)-0833, 2021). A site's number counts its element's sites in the structure's order."], "caution": "Some of these results are doubtful; see the notes after them.", "values": {"sites": {"Y1": {"Vzz_1e21_V_per_m2": -0.01}, "Y2": {"Vzz_1e21_V_per_m2": 0.52, "asymmetry": 0.0}, "As": {"Vzz_1e21_V_per_m2": 1.42, "asymmetry": 0.0, "Vzz_axis": "along c", "isotope": "75As", "quadrupole_coupling_size_MHz": 10.7, "highest_NQR_line_MHz": 5.34}, "Se": {"Vzz_1e21_V_per_m2": -0.7, "asymmetry": 0.0}}}, "structure": {"cell": {"a": 4.089, "c": 10.025}, "sites": [["Y", "1a", 0, 0, 0], ["Y", "2d", "1/3", "2/3", 0.3407], ["As", "1b", 0, 0, 0.5], ["Se", "2d", "1/3", "2/3", 0.834]], "relaxed_in": "r²SCAN", "starting_structure": "a calculated one from the Open Quantum Materials Database"}, "ground_state": {"method": "r²SCAN", "program": "dft", "energy_above_hull_meV_per_atom": 14, "magnetic_order": "none"}, "notes_on_the_results": {"notes": ["By Löwdin's projections, As's p orbital along the axis of Vzz holds 1.36 electrons, and the two across it 1.35 each on average. These counts move charge from anions to cations, so they compare only between sites with like neighbours, and to about 0.03 electron. In our tests an imbalance of under 0.2 electron followed the gradient poorly.", "At Y1, Y2 and Se, a coarser mesh of k-points may change the gradient by up to a quarter, or by 0.04 × 10²¹ V/m² where it is small.", "At Y1 the asymmetry comes out as 0.00. Only Vzz is given as a value, and it shows only that the gradient is near zero, since in a metal so small a one may be mostly the k-mesh's noise.", "The remaining notes are on the crystal's structure and ground state.", "The crystal lies 14 meV per atom above another structure of this formula, one from Alexandria in space group Immm."]}, "run_times": {"this_property": ["r²SCAN single point with electric field gradients (6 atoms, 3,087 k-points): 12 s on 16 vCPUs (AMD EPYC).", "r²SCAN single point with electric field gradients (6 atoms, 1,701 k-points): 26 s on 4 vCPUs (AMD EPYC).", "r²SCAN single point (6 atoms, 576 k-points): 15 s on 4 vCPUs (AMD EPYC).", "Together these used 5.9 vCPU-minutes."]}}